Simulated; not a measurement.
{"formula": "BaCu2GeS4", "space_group": "I-42m", "property": "electric field gradients and quadrupole couplings", "method": {"name": "r²SCAN", "program": "dft", "known_error": "In our tests on 74 crystals, 83 quadrupole couplings of various elements lay typically 10% from the measured ones, and within 25% four times in five, though small ones can be far off."}, "notes": ["The gradients are for atoms at rest. Vzz is the tensor's principal value of largest size. A coupling is the size of eQVzz/h, for the isotope's tabulated quadrupole moment Q (Stone, IAEA, INDC(NDS)-0833, 2021).", "The remaining notes are on the crystal's structure and ground state.", "r²SCAN puts Cu's and Ag's filled d levels too high, so such a compound's gap is typically 0.6 to 1.1 eV too narrow, and can close."], "caution": "Some of these results are doubtful; see the notes after them.", "values": {"sites": {"Ba": {"Vzz_1e21_V_per_m2": 2.12, "asymmetry": 0.0, "isotope": "137Ba", "quadrupole_coupling_size_MHz": 12.1, "highest_NQR_line_MHz": 6.04}, "Cu": {"Vzz_1e21_V_per_m2": 5.02, "asymmetry": 0.0, "Vzz_axis": "along c", "isotope": "63Cu", "quadrupole_coupling_size_MHz": 26.7, "highest_NQR_line_MHz": 13.4}, "Ge": {"Vzz_1e21_V_per_m2": -1.06, "asymmetry": 0.0, "isotope": "73Ge", "quadrupole_coupling_size_MHz": 5.04, "highest_NQR_line_MHz": 0.841}, "S": {"Vzz_1e21_V_per_m2": 12.6, "asymmetry": 0.9, "isotope": "33S", "quadrupole_coupling_size_MHz": 21.2, "highest_NQR_line_MHz": 11.9}}}, "structure": {"cell": {"a": 6.348, "c": 8.516}, "sites": [["Ba", "2a", 0, 0, 0], ["Cu", "4d", 0, 0.5, 0.25], ["Ge", "2b", 0, 0, 0.5], ["S", "8i", 0.1953, 0.1953, 0.3389]], "relaxed_in": "r²SCAN", "starting_structure": "a calculated one from the Alexandria database"}, "ground_state": {"method": "r²SCAN", "program": "dft", "energy_above_hull_meV_per_atom": 63, "magnetic_order": "none"}, "notes_on_the_results": {"notes": ["By Löwdin's projections, Cu's d orbitals hold 9.83 electrons, and dxy + dx²−y² − (dxz + dyz)/2 − dz² is −0.03, with z along the axis of Vzz. These counts move charge from anions to cations, so they compare only between sites with like neighbours, and to about 0.03 electron. A positive imbalance makes Vzz more positive, but uneven p orbitals, which aren't counted, often outweigh it.", "Where the asymmetry is near 1, Vzz's sign and axis say little.", "The remaining notes are on the crystal's structure and ground state.", "The crystal lies 63 meV per atom above another structure of this formula, one from the Materials Project in space group P3_121."]}, "run_times": {"this_property": ["r²SCAN single point with electric field gradients (8 atoms, 6×6×6 k-mesh): 7 s on 4 vCPUs (AMD EPYC).", "r²SCAN single point (8 atoms, 6×6×6 k-mesh): 15 s on 4 vCPUs (AMD EPYC).", "Together these used 88 vCPU-seconds."]}}